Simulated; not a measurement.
{"formula": "NaFePO4", "space_group": "Pnma", "property": "effective masses", "method": {"name": "r²SCAN+U without spin–orbit coupling or phonons, as the bare bands' conductivity masses, averaged over each edge's carriers at 300 K", "program": "The DFT code and BoltzTraP2 26.3.1"}, "notes": ["A carrier's mass is the harmonic mean over directions.", "The distance to the next band is the least at one k-point, among the states within 0.1 eV of the edge.", "The moments are held in their order, which a real crystal may have lost at 300 K. Another order, even of nearly the same energy, can halve or double a heavy mass.", "Values are capped at 50 mₑ. A heavier mass is only rough, and the interpolation's noise can make it far too light.", "These masses can depend strongly on the U, and with the same U two codes differed by a quarter in one of our tests. Real carriers in such a crystal may hop as small polarons, which are left out.", "Coordinates of k are in the reciprocal axes of the conventional cell.", "The remaining notes are on the crystal's structure and ground state.", "A real form can lie above another if it is made at high pressure or temperature. DFT can also misrank two forms, as r²SCAN puts rutile above anatase, and hcp Co above bcc.", "In our tests on oxides, the gap in r²SCAN with a U missed measured ones by 0.5 eV on average, and was about as often too wide as too narrow.", "r²SCAN+U can choose the wrong magnetic order, or give one to a crystal that really has none."], "caution": "Some of these results are doubtful; see the notes after them.", "values": {"electron_mass_mₑ": 1.2, "electron_masses_by_direction_mₑ": {"along a": 1.1, "along c": 1.2, "along b": 1.2}, "electron_density_of_states_mass_mₑ": 1.0, "effective_density_of_conduction_states_at_300_K_per_cm3": 2.6e+19, "conduction_bottom_at": "Γ", "distance_to_the_next_conduction_band_of_its_spin_eV": 0.17, "hole_mass_mₑ": "over 50", "hole_masses_by_direction_mₑ": {"along c": 28, "along a": "over 50", "along b": "over 50"}, "hole_density_of_states_mass_mₑ": 27, "effective_density_of_valence_states_at_300_K_per_cm3": 3.4e+21, "valence_top_at": "zone-boundary point k = (0, 0, 0.5)", "distance_to_the_next_valence_band_of_its_spin_eV": 0.0}, "structure": {"cell": {"a": 10.4, "b": 6.209, "c": 4.966}, "sites": [["Na", "4a", 0, 0, 0], ["Fe", "4c", 0.2143, 0.25, 0.4819], ["P", "4c", 0.3928, 0.25, 0.94], ["O", "4c", 0.0322, 0.25, 0.6647], ["O", "4c", 0.3889, 0.25, 0.2475], ["O", "8d", 0.1777, 0.5531, 0.3129]], "relaxed_in": "r²SCAN+U (U = 2.5 eV on Fe)", "starting_structure": "a measured one from the Crystallography Open Database"}, "ground_state": {"method": "r²SCAN+U", "program": "dft", "energy_above_hull_meV_per_atom": 7, "magnetic_order": "antiferromagnetic"}, "notes_on_the_results": {"notes": ["Holes, whose edge lies at the zone-boundary point k = (0, 0, 0.5): 27.5 mₑ along c, 79 along a and 1100 along b, with a harmonic mean of 60. Their density-of-states mass, with all bands and valleys, is 26.6 mₑ. At the edge's own wavevector, the next band of its spin lies 0.02 eV lower. Among the states within 0.1 eV of the edge, that vertical distance falls to zero.", "HSE06 puts the valence top at zone-boundary point k = (0, 0.5, 0.5), so the holes' masses may differ from these.", "The remaining notes are on the crystal's structure and ground state.", "The crystal lies 7 meV per atom above another structure of this formula, a measured one (COD 4001804) in space group Pnma too but with its atoms arranged differently."], "on_the_method": {"known_error": "We have no test on magnets or on bands as narrow as its holes', whose masses depend strongly on the functional and the U, and whose real carriers often hop as small polarons."}}, "run_times": {"this_property": ["r²SCAN+U single point with band energies, 5 runs (28 atoms, 120 k-points, spin-polarised): from 44 s (bands at 42 k-points) to 2.4 min (bands at 320 k-points) on 16 vCPUs (AMD EPYC), summing to 6.8 min.", "BoltzTraP2, band interpolation and Boltzmann transport (28 atoms, 12 bands, 138 irreducible k-points): 5 s on 4 vCPUs (AMD EPYC).", "Together these used 1.8 vCPU-hours."]}}